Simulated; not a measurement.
{"formula": "Cs2Cu2HgCl6", "space_group": "C2/m", "property": "band gap", "method": {"name": "HSE06, without phonons or spin–orbit coupling, but for the values that name the coupling", "program": "dft", "known_error": "In our tests on 80 compounds of Cu or Ag, HSE06 missed the measured gap by 0.35 eV on average, and was usually too narrow."}, "notes": ["The change that spin–orbit coupling makes to the gap is from HSE06 made self-consistent with it.", "The remaining notes are on the crystal's structure and ground state.", "r²SCAN binds monovalent Cu in halides too weakly against divalent Cu and the metal, by 0.3 to 0.5 eV for each Cu atom in our tests against measurement. So it makes the real CuCl, CuBr and CuI unstable, and halides with less Cu too stable."], "values": {"band_gap_eV": 1.29, "gap_type": "direct", "valence_top_at": "Γ", "conduction_bottom_at": "Γ", "least_direct_gap_eV": 1.29, "band_gap_with_spin_orbit_eV": 1.28, "least_direct_gap_with_spin_orbit_eV": 1.28}, "structure": {"cell": {"a": 12.932, "b": 7.378, "c": 7.439, "beta": 121.05}, "sites": [["Cs", "4i", 0.237, 0, 0.7208], ["Cu", "4i", 0.4365, 0, 0.2978], ["Hg", "2a", 0, 0, 0], ["Cl", "4i", 0.2472, 0, 0.2232], ["Cl", "8j", 0.0217, 0.2463, 0.2785]], "relaxed_in": "r²SCAN+rVV10", "starting_structure": "a calculated one from the Alexandria database"}, "ground_state": {"method": "r²SCAN+rVV10", "program": "dft", "energy_above_hull_meV_per_atom": 32, "band_gap_eV": 0.26, "band_gap_with_spin_orbit_eV": 0.25, "magnetic_order": "none"}, "notes_on_the_results": {"notes": ["The coupling changes the ground state's gap by at most a third, and on average narrows its direct gaps by under a third of the least one, so the bands are taken not to be inverted by it."]}, "run_times": {"this_property": ["HSE06 single point with band energies, 3 runs (11 atoms, bands at 3 k-points): from 16 s to 38 s (both of those: 48 k-points) on 16 vCPUs, summing to 75 s.", "HSE06+SOC single point (11 atoms, 48 k-points): 4.7 min on 16 vCPUs (Intel Xeon).", "Together these used 95 vCPU-minutes."]}}